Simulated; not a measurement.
{"material": "amorphous Al₈₅Hf₁₅ oxide", "family": "amorphous high-κ oxides", "design": {"base": "Al", "second": "Hf", "second_percent": 15, "third": null, "third_percent": 0, "fourth": null, "fourth_percent": 0, "nitrogen": 0}, "nominal_atomic_percent": {"Al": 33.01, "Hf": 5.83, "O": 61.17}, "method": "One cell of this glass, which learned potentials quenched from the melt and DFT then relaxed. One cell's values scatter about the glass's. Springs kept the hot anions from pairing. So fast a quench leaves more disorder than a real glass has, and the composition may really crystallise or unmix. VASP then calculated the cells in r²SCAN+rVV10 at one k-point, without spin. A cell counts as relaxed if no force is over 0.15 eV/Å. A learned potential proposes how the ions follow a strain or a field, and directions in which it slides are pinned. That can leave one cell's modulus a fifth too high. The moduli are Voigt's averages, an upper bound. Neighbours are counted within 1.32 times the cation's usual distance to its three nearest anions, and their means are over the cations. The mean bond length averages each kind of bond's median. The formation energy is from the elements' crystals and molecules, whose runs had their own cutoff and k-meshes, with no correction. The electrons' responses are plain r²SCAN's. The spectrum is of independent electrons on a finer mesh, with the empty bands raised by HSE06's shift. Tauc's line is fitted where α is 30,000 to 200,000 per cm, and no gap is given where it ends well below the cells' lowest transitions. The index is at 633 nm, from ε∞ in a finite field, with that spectrum's dispersion.", "check_against_measurements": {"summary": "Against measurements on dense films and bulk glasses of oxides and oxynitrides, this method's mean error, and its root-mean-square error in a change, were: density 1% low and 5% (45 cases); Young's modulus 18% low and 21% (29 cases); index 1% high and 3% (34 cases); dielectric constant κ 3% low and 37% (76 cases); Tauc gap 13% low and 23% (31 cases, and 1 with no value). Over amorphous materials of all sorts, they were 1% high and 2% for 50 bond lengths, and 1% high and 13% for 53 coordination numbers. No formation energy or thermal conductivity was compared.", "properties": {"density": {"bar": "met", "least_change_taken_as_resolved": "12%"}, "Young's modulus": {"bar": "missed, with an error in a change of 21% (23% among films), against a bar of 11% and 64% for predicting no change", "least_change_taken_as_resolved": "26%"}, "refractive index": {"bar": "missed, with an error in a change of 4.1% among films, against a bar of 3.5% and 19% for predicting no change", "least_change_taken_as_resolved": "7%"}, "dielectric constant κ": {"bar": "missed, with an error in a change of 37% (45% among films), against a bar of 15% and 90% for predicting no change", "least_change_taken_as_resolved": "57%"}, "Tauc gap": {"bar": "missed, with an error in a change of 23%, against a bar of 9% and 39% for predicting no change", "least_change_taken_as_resolved": "26%"}, "mean bond length": {"bar": "missed, with an error in a change of 2.7% among films, against a bar of 2% and 22% for predicting no change", "least_change_taken_as_resolved": "4%"}, "mean coordination number": {"bar": "missed, with an error in a change of 13% (15% among films), against a bar of 10% and 69% for predicting no change", "least_change_taken_as_resolved": "17%"}}}, "atoms_in_the_cell": {"Al": 34, "Hf": 6, "O": 63}, "density_g_per_cm3": 4.459, "youngs_modulus_gpa": 155.548, "mean_coordination": 4.825, "mean_bond_length_angstrom": 1.867, "formation_energy_ev_per_atom": -3.303, "static_dielectric_constant": 10.069, "refractive_index": 1.767, "tauc_gap_ev": 5.941, "bulk_modulus_gpa": 117.792, "shear_modulus_gpa": 60.765, "electronic_dielectric_constant": 3.065, "hse06_gap_between_levels_at_gamma_ev": 5.136, "failures": [], "structure_from_the_learned_potential": {"cubic_cell_side_angstrom": 10.369, "positions_angstrom": {"Al": [[6.37, 1.279, 3.897], [7.155, 4.144, 0.736], [7.866, 0.809, 7.737], [8.924, 2.526, 2.599], [5.779, 6.647, 4.325], [0.634, 1.184, 3.507], [5.578, 8.161, 2.155], [4.759, 4.217, 5.62], [5.009, 9.542, 5.505], [8.396, 6.962, 2.234], [1.963, 9.743, 5.66], [3.769, 7.155, 6.693], [4.277, 7.378, 9.698], [8.842, 5.972, 9.806], [4.161, 9.896, 8.114], [7.556, 3.962, 4.881], [1.736, 6.016, 5.586], [9.797, 4.546, 7.224], [8.183, 9.563, 5.016], [0.458, 8.344, 3.598], [10.362, 4.973, 3.221], [2.485, 3.362, 4.537], [6.349, 10.323, 10.31], [4.797, 4.371, 8.868], [1.825, 9.21, 0.51], [1.225, 6.986, 8.802], [10.049, 1.572, 6.33], [7.195, 3.8, 7.939], [8.129, 9.977, 2.033], [4.549, 5.675, 1.4], [2.85, 7.259, 2.762], [3.651, 1.656, 10.22], [4.536, 3.112, 2.428], [9.831, 7.719, 6.546]], "Hf": [[6.612, 8.121, 7.694], [9.219, 8.841, 9.725], [2.146, 2.353, 7.747], [1.943, 4.357, 0.34], [9.854, 1.636, 10.267], [3.304, 0.301, 2.884]], "O": [[3.268, 8.962, 6.828], [4.053, 3.851, 3.921], [5.345, 1.329, 10.32], [10.258, 6.007, 6.313], [8.285, 3.985, 6.448], [4.595, 6.546, 3.059], [2.175, 2.006, 3.501], [9.508, 1.283, 8.292], [4.951, 1.46, 2.871], [7.536, 9.682, 8.667], [3.101, 0.751, 8.662], [9.104, 9.368, 3.514], [3.18, 3.115, 6.168], [7.837, 7.187, 8.936], [5.292, 7.776, 5.624], [1.321, 0.81, 6.491], [2.099, 6.781, 7.199], [6.435, 4.332, 9.54], [3.97, 5.501, 9.963], [5.63, 9.974, 7.082], [10.209, 7.02, 10.118], [3.354, 2.951, 1.151], [1.241, 5.209, 9.067], [6.459, 10.0, 4.555], [10.226, 1.449, 1.976], [0.383, 10.032, 10.275], [9.935, 1.978, 4.567], [3.984, 8.788, 2.679], [6.933, 7.4, 3.177], [2.843, 0.258, 0.902], [5.519, 4.312, 7.256], [1.186, 2.546, 9.743], [9.832, 6.689, 3.243], [0.49, 4.289, 1.703], [0.368, 8.72, 5.468], [8.094, 8.148, 6.173], [5.318, 7.153, 0.748], [5.689, 4.284, 1.753], [8.852, 4.598, 8.726], [8.23, 0.293, 0.33], [6.918, 2.121, 8.09], [1.252, 4.634, 4.475], [8.43, 2.948, 0.897], [3.552, 3.158, 9.003], [8.731, 4.089, 3.511], [3.625, 0.004, 4.904], [1.478, 8.277, 1.981], [8.622, 8.376, 1.244], [2.545, 7.991, 9.722], [5.103, 9.082, 9.415], [8.56, 0.49, 6.14], [0.432, 3.151, 6.948], [1.939, 7.268, 4.279], [6.293, 5.169, 4.944], [3.632, 5.697, 5.674], [7.768, 1.226, 2.889], [6.385, 2.669, 4.884], [4.907, 7.004, 8.05], [8.077, 5.666, 1.025], [6.378, 9.613, 1.609], [1.422, 10.012, 3.789], [0.013, 8.271, 8.088], [2.767, 5.797, 1.694]]}}, "structure_relaxed_by_dft": {"cubic_cell_side_angstrom": 10.372, "positions_angstrom": {"Al": [[6.376, 1.277, 3.893], [7.154, 4.152, 0.74], [7.875, 0.801, 7.744], [8.93, 2.53, 2.593], [5.773, 6.649, 4.328], [0.629, 1.184, 3.517], [5.574, 8.168, 2.155], [4.764, 4.22, 5.618], [5.016, 9.545, 5.509], [8.396, 6.969, 2.234], [1.967, 9.741, 5.658], [3.775, 7.155, 6.697], [4.275, 7.378, 9.705], [8.844, 5.984, 9.811], [4.158, 9.894, 8.118], [7.561, 3.963, 4.886], [1.743, 6.024, 5.586], [9.802, 4.553, 7.231], [8.184, 9.563, 5.014], [0.458, 8.35, 3.6], [10.365, 4.977, 3.229], [2.485, 3.365, 4.542], [6.349, 10.325, 10.309], [4.796, 4.38, 8.868], [1.823, 9.209, 0.511], [1.225, 6.986, 8.803], [10.058, 1.558, 6.343], [7.199, 3.809, 7.949], [8.137, 9.979, 2.027], [4.545, 5.68, 1.409], [2.845, 7.268, 2.761], [3.649, 1.659, 10.22], [4.538, 3.108, 2.429], [9.831, 7.725, 6.546]], "Hf": [[6.608, 8.122, 7.694], [9.222, 8.857, 9.718], [2.142, 2.358, 7.756], [1.948, 4.367, 0.341], [9.864, 1.641, 10.273], [3.297, 0.31, 2.879]], "O": [[3.273, 8.959, 6.828], [4.054, 3.85, 3.92], [5.342, 1.325, 10.335], [10.262, 6.014, 6.315], [8.281, 4.014, 6.455], [4.59, 6.557, 3.061], [2.176, 2.007, 3.509], [9.526, 1.251, 8.295], [4.952, 1.457, 2.877], [7.527, 9.683, 8.678], [3.107, 0.754, 8.661], [9.104, 9.37, 3.508], [3.179, 3.128, 6.173], [7.841, 7.188, 8.929], [5.308, 7.78, 5.634], [1.335, 0.809, 6.49], [2.108, 6.775, 7.206], [6.431, 4.344, 9.545], [3.961, 5.498, 9.973], [5.63, 9.977, 7.089], [10.221, 7.023, 10.116], [3.347, 2.949, 1.156], [1.239, 5.198, 9.058], [6.463, 10.005, 4.557], [10.233, 1.447, 1.98], [0.388, 10.037, 10.278], [9.937, 1.977, 4.581], [3.976, 8.796, 2.659], [6.93, 7.403, 3.174], [2.839, 0.261, 0.896], [5.522, 4.308, 7.257], [1.198, 2.546, 9.75], [9.831, 6.693, 3.249], [0.492, 4.289, 1.711], [0.362, 8.729, 5.468], [8.097, 8.157, 6.178], [5.314, 7.155, 0.75], [5.685, 4.284, 1.753], [8.853, 4.605, 8.734], [8.245, 0.295, 0.326], [6.95, 2.128, 8.108], [1.254, 4.642, 4.481], [8.429, 2.955, 0.895], [3.557, 3.161, 9.007], [8.738, 4.085, 3.517], [3.627, 10.355, 4.893], [1.471, 8.28, 1.984], [8.634, 8.375, 1.233], [2.545, 7.992, 9.73], [5.11, 9.077, 9.41], [8.564, 0.478, 6.146], [0.419, 3.146, 6.961], [1.941, 7.281, 4.284], [6.299, 5.171, 4.936], [3.646, 5.708, 5.666], [7.771, 1.226, 2.878], [6.393, 2.668, 4.883], [4.909, 6.999, 8.06], [8.074, 5.675, 1.027], [6.39, 9.606, 1.599], [1.422, 10.017, 3.787], [0.012, 8.266, 8.089], [2.759, 5.805, 1.697]]}}, "run_times": ["melt and quench on the learned potential PET-MAD-S 1.6 (with VASP's single points, to correct its pressure), 3 runs (103 atoms): 3,259 to 3,367 s each on 4 vCPUs (Intel Xeon).", "r²SCAN+rVV10 relaxation in VASP, 6 runs (103 atoms): 239 to 573 s each on 16 vCPUs (AMD EPYC, Intel Xeon).", "r²SCAN response to a field in VASP, 4 runs (103 atoms): 548 to 1,065 s each on 16 vCPUs (AMD EPYC, Intel Xeon).", "r²SCAN+rVV10 force constants in VASP, 4 runs (103 atoms): 384 to 607 s each on 16 vCPUs (AMD EPYC, Intel Xeon).", "r²SCAN+rVV10 elastic constants in VASP, 6 runs (103 atoms): 692 to 1,715 s each on 16 vCPUs (AMD EPYC, Intel Xeon).", "HSE06 levels in VASP, 4 runs (103 atoms): 109 to 140 s each on 16 vCPUs (AMD EPYC, Intel Xeon).", "r²SCAN optical spectrum in VASP, 4 runs (103 atoms): 307 to 468 s each on 16 vCPUs (AMD EPYC, Intel Xeon).", "melt and quench on the learned potential PET-MAD-S 1.6, 3 runs (103 atoms): 2,969 to 3,914 s each on 4 vCPUs (Intel Xeon)."]}